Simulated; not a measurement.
{"formula": "Ni15Al4Ge", "space_group": "P4/mmm", "property": "plasma frequency and Fermi velocity", "method": {"name": "r²SCAN", "program": "The DFT code and BoltzTraP2 26.3.1", "known_error": "In our tests on 28 metals, its plasma frequencies missed the measured ones by 13% in the median and were mostly too high, most of all in the magnets Fe and FeSn, at 1.7 and 2.6 times the measured."}, "notes": ["BoltzTraP2 interpolated the bands from 630 irreducible k-points. The sums over the Fermi surface are at 300 K, without spin–orbit coupling. The plasma frequency is Drude's, unscreened. All electrons are taken to have one mean free path λ, which isn't calculated. Correlations that make electrons heavier are left out.", "These are the figures of the magnetic order that is given, and can change much with that order."], "caution": "The crystal's structure or ground state is in some doubt; see the notes after the results.", "values": {"plasma_frequency_eV": 3.19, "rms_fermi_velocity_1e5_m_per_s": 2.73, "resistivity_times_mean_free_path_1e-16_ohm_m2": 15.8, "lowest_plasma_frequency_eV": 2.64, "highest_plasma_frequency_eV": 3.43, "resistivity_times_mean_free_path_along_best_axis_1e-16_ohm_m2": 13.9, "resistivity_times_mean_free_path_along_worst_axis_1e-16_ohm_m2": 21.6, "spin_polarisation_of_current_percent": 12}, "structure": {"cell": {"a": 3.526, "c": 17.654}, "sites": [["Ni", "1a", 0, 0, 0], ["Ni", "2e", 0, 0.5, 0.5], ["Ni", "2g", 0, 0, 0.1998], ["Ni", "2g", 0, 0, 0.4001], ["Ni", "4i", 0, 0.5, 0.1002], ["Ni", "4i", 0, 0.5, 0.3003], ["Al", "2h", 0.5, 0.5, 0.2008], ["Al", "2h", 0.5, 0.5, 0.4001], ["Ge", "1c", 0.5, 0.5, 0]], "relaxed_in": "r²SCAN", "starting_structure": "a calculated one from the Materials Project"}, "ground_state": {"method": "r²SCAN", "program": "dft", "energy_above_hull_meV_per_atom": 1, "magnetic_order": "ferromagnetic", "kind_of_order_is_decided_in_this_method": false}, "notes_on_the_results": {"notes": ["The plasma frequency is 3.43 eV in the ab plane and 2.64 along c, with a root mean square of 3.19.", "The resistivity times λ is 13.9 × 10⁻¹⁶ Ω m² in the ab plane and 21.6 along c, with a harmonic mean of 15.8.", "The mean plasma frequency is 2.39 eV for the majority spin and 2.11 eV for the minority spin, which add in squares. In these sums the two spins have 0.10 and 0.47 states per eV and atom, with root-mean-square velocities of 4.79 and 2.00 × 10⁵ m/s. With one relaxation time, the current's spin polarisation is 12%, in favour of the majority spin.", "The remaining notes are on the crystal's structure and ground state.", "The magnetic order is undecided, since the lowest states are too close to rank with confidence. DFT often gives a metal weak moments that the real one lacks, so this one's may not be real."]}, "run_times": {"this_property": ["r²SCAN single point with band energies, 13 runs (20 atoms, 968 k-points, spin-polarised): from 36 s (bands at 56 k-points) to 2.5 min (bands at 160 k-points) on 16 vCPUs, summing to 21 min.", "BoltzTraP2, band interpolation and Boltzmann transport, 4 runs (20 atoms): from 7 s (34 bands, 56 irreducible k-points) to 12 s (35 bands, 630 irreducible k-points) on 4 vCPUs (AMD EPYC), summing to 37 s.", "Together these used 5.7 vCPU-hours."]}}